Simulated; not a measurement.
{"reaction": "InHBr2 → InBr2 + H", "what": "Loss of H from dibromohydridoindium as a radical, in the gas", "about": "Each species is calculated as one uncharged molecule in vacuum, in its lowest form found, whatever its form in a real solid, liquid or vapour. Molecules are chosen to fill series, and some have never been made.", "series": ["Loss of H from MHBr2 as a radical, in the gas", "Loss of H from InHZ2 as a radical, in the gas", "Loss of H from InHₙBr₃₋ₙ as a radical, in the gas"], "method": {"program": "The DFT code, in Gaussian basis sets, with all electrons and scalar relativity (X2C).", "structures": "Shapes, conformers and spins were searched with the learned potential OrbMol-v2. The lowest few of each spin were then relaxed in PBE0-D3(BJ), which also gave the harmonic vibrations. That used x2c-TZVPPall on C and H, and the energies' basis on other atoms.", "energies": "Single points on those structures, each with a search for lower electronic states, in x2c-TZVPPall (quadruple zeta from K on) with added diffuse functions, and with no counterpoise correction. Open shells are unrestricted, and so is a singlet where that lowers it. Each species has the spin that is lowest in ωB97M-V, which is the main method. ωB97M(2) is a double hybrid.", "CCSD(T)": "On restricted Hartree–Fock orbitals, in x2c-TZVPPall, plus MP2's change on going to x2c-QZVPPall with added diffuse functions. Hf to Hg instead have cc-pwCVTZ-PP and cc-pwCVQZ-PP, with core potentials. The valence is correlated, with any shells just under it, and the rest is frozen. It isn't extrapolated to a complete basis.", "thermal_terms": "An ideal gas at 1 bar, of rigid rotors with PBE0-D3(BJ)'s unscaled harmonic vibrations. The entropy of modes under about 100 cm⁻¹ is damped by Grimme's formula. Only one conformer counts, so entropies and free energies of floppy molecules are rough. All the methods share these terms, and the spin–orbit shift.", "charges_and_bond_orders": "Intrinsic charges and spin populations come from the DFT code's own form of intrinsic atomic orbitals, and bond orders are Wiberg–Mayer indices in similar orbitals.", "spin_orbit_coupling": "Its shift is that of self-consistent two-component PBE0, in a triple-zeta basis with spin–orbit core potentials on heavy atoms. A light degenerate radical has its first-order lowering instead, and a free F, Cl or Br atom has its hydride's shift plus that lowering (an atom's from the DFT code's built-in PBE atom)."}, "check_against_measurements": "This reaction counts as unchecked, as the check had too few cases like it. On 36 measured main-group bond enthalpies (nearly all to H, halogens or alkyls, and none of them to Ga or In), ωB97M-V is off by a mean of 10 kJ/mol (3.1%), and passes the marks that were set beforehand.", "check_of_the_search": "Of 139 random reactions that were searched again, with 2.5 times the effort and other random starts, 0 of 263 species and 2 of 32 saddles came out over 4 kJ/mol lower. The largest fall in a barrier was 41 kJ/mol (13%). The reaction enthalpies moved by a mean of 0.1 kJ/mol (0.04%). That leaves out 1 whose repeat hadn't ended.", "products_less_reactants": {"enthalpy_at_298_K_kJ_per_mol": {"ωB97M-V": 279.5, "PBE0-D3(BJ)": 261.6, "r²SCAN-D4": 263.7, "ωB97M(2)": 278.2, "CCSD(T)": 277.1}, "agreement": "The 5 values agree on its sign. They span 18 kJ/mol, or 6% of ωB97M-V's.", "its_parts_kJ_per_mol": {"ωB97M-V electronic energy": 291.4, "spin–orbit shift": -0.2, "PBE0-D3(BJ) zero-point energy": -16.6, "heating to 298 K": 4.9}, "PBE0-D3(BJ)_entropy_at_298_K_J_per_mol_K": 115, "ωB97M-V_Gibbs_energy_at_1_bar_kJ_per_mol": {"298 K": 245, "500 K": 222, "700 K": 198}, "D3(BJ)_dispersion's_part_of_PBE0's_value_kJ_per_mol": 1.2}, "the_broken_bond_in_PBE0-D3(BJ)": {"ligand": "H", "distances_Å": {"In–H": 1.7}, "bond_order": 0.88, "relaxed_force_constant_N_per_m": 207, "ligand's_intrinsic_charge_e": -0.15, "ligand's_Bader_charge_e": -0.27, "electronic_energy_to_part_the_unrelaxed_fragments_kJ_per_mol": 276, "their_relaxation_afterwards_kJ_per_mol": {"the rest": -4, "the ligand": 0}}, "ceilings_on_the_rate": {"method": "A rough ceiling, as no path was searched: the equilibrium constant, times the rate at which the two products would rejoin if every collision of hard spheres 5 Å across did so, and at most kT/h. A barrier to rejoining, a change of spin or the need to line up makes the real rate lower, perhaps by powers of ten. It's the forward rate alone, in the high-pressure limit, so a small molecule at a reactor's pressure can be far slower, and a surface far faster. The rates aren't checked against measurements, and an error of 10 kJ/mol changes one 8-fold at 300 °C. The methods share their entropies, whose error can be tenfold too, and isn't in the spread.", "200 °C": {"log10_of_the_rate_per_s": {"ωB97M-V": -14.3, "PBE0-D3(BJ)": -12.3, "r²SCAN-D4": -12.5, "ωB97M(2)": -14.1, "CCSD(T)": -14.0}, "spread_across_methods_in_powers_of_ten": 2.0, "in_ωB97M-V": {"set_by": "the products' parting", "ΔH_kJ_per_mol": 281, "log10_of_the_prefactor_of_exp(−ΔH/RT)_per_s": 16.7}}, "300 °C": {"log10_of_the_rate_per_s": {"ωB97M-V": -8.9, "PBE0-D3(BJ)": -7.3, "r²SCAN-D4": -7.5, "ωB97M(2)": -8.8, "CCSD(T)": -8.7}, "spread_across_methods_in_powers_of_ten": 1.6, "in_ωB97M-V": {"set_by": "the products' parting", "ΔH_kJ_per_mol": 281, "log10_of_the_prefactor_of_exp(−ΔH/RT)_per_s": 16.7}}, "400 °C": {"log10_of_the_rate_per_s": {"ωB97M-V": -5.1, "PBE0-D3(BJ)": -3.7, "r²SCAN-D4": -3.9, "ωB97M(2)": -5.0, "CCSD(T)": -4.9}, "spread_across_methods_in_powers_of_ten": 1.4, "in_ωB97M-V": {"set_by": "the products' parting", "ΔH_kJ_per_mol": 282, "log10_of_the_prefactor_of_exp(−ΔH/RT)_per_s": 16.7}}}, "species": [{"species": "InHBr2", "name": "dibromohydridoindium", "formula": "HBr2In", "spin": "singlet", "starts_relaxed": {"by the learned potential": 16, "by DFT, until clearly higher": 3}, "in_PBE0-D3(BJ)": {"bonds_to_the_centre": [{"ligand": "H", "count": 1, "distances_Å": {"In–H": 1.7}, "bond_order": 0.88, "relaxed_force_constant_N_per_m": 207, "ligand's_intrinsic_charge_e": -0.15}, {"ligand": "Br", "count": 2, "distances_Å": {"In–Br": 2.452}, "bond_order": 0.99, "relaxed_force_constant_N_per_m": 183, "ligand's_intrinsic_charge_e": -0.31}], "angles_degrees": {"Br–In–Br": [113], "Br–In–H": [123]}, "centre's_charge_e": {"intrinsic": 0.77, "Bader": 1.31}, "dipole_moment_D": 2.12, "highest_filled_level_eV": -8.34, "orbital_gap_eV": 6.31, "zero_point_energy_kJ_per_mol": 19.7, "entropy_at_298_K_J_per_mol_K": 333, "strongest_harmonic_infrared_bands_[cm⁻¹,km/mol]": [[246, 11], [266, 68], [364, 32], [460, 104], [1884, 108]], "atoms_Å": "In 0.000 0.000 0.000; H 0.451 -1.039 -1.268; Br -0.075 2.442 -0.215; Br -0.638 -0.790 2.232"}}, {"species": "InBr2", "name": "indium dibromide", "formula": "Br2In", "spin": "doublet", "⟨S²⟩_in_ωB97M-V": 0.757, "starts_relaxed": {"by the learned potential": 8, "by DFT, until clearly higher": 3}, "in_PBE0-D3(BJ)": {"bonds_to_the_centre": [{"ligand": "Br", "count": 2, "distances_Å": {"In–Br": 2.501}, "bond_order": 1.01, "relaxed_force_constant_N_per_m": 146, "ligand's_intrinsic_charge_e": -0.29}], "angles_degrees": {"Br–In–Br": [121]}, "centre's_charge_e": {"intrinsic": 0.58, "Bader": 0.99}, "centre's_intrinsic_spin_population": 0.61, "dipole_moment_D": 2.24, "highest_filled_level_eV": -6.85, "orbital_gap_eV": 2.46, "zero_point_energy_kJ_per_mol": 3.1, "entropy_at_298_K_J_per_mol_K": 333, "strongest_harmonic_infrared_bands_[cm⁻¹,km/mol]": [[209, 9], [250, 49]], "atoms_Å": "In 0.000 0.000 0.000; Br -2.339 -0.583 0.664; Br 1.312 -1.497 -1.514"}}, {"species": "H", "name": "hydrogen atom", "formula": "H", "smiles": "[H]", "spin": "doublet", "⟨S²⟩_in_ωB97M-V": 0.75}], "run_times": ["search over shapes, conformers and spins, with the learned potential OrbMol-v2, 2 runs (3 to 4 atoms): 11 to 15 s each on 4 vCPUs (AMD EPYC).", "PBE0-D3(BJ) relaxations and vibrations, in the DFT code, 3 runs (1 to 4 atoms): 4 to 292 s each on 4 vCPUs (AMD EPYC, Intel Xeon).", "single points in four functionals, with PBE0's charges and bond orders, in the DFT code, 3 runs (1 to 4 atoms): 7 to 70 s each on 4 vCPUs (AMD EPYC, Intel Xeon).", "PBE0 single points without and with spin–orbit coupling, in the DFT code, 3 runs (1 to 4 atoms): 3 to 35 s each on 4 vCPUs (AMD EPYC).", "CCSD(T) in a triple-zeta basis, and MP2 in a quadruple-zeta one, in the DFT code, 2 runs (3 to 4 atoms): 20 to 35 s each on 8 vCPUs (AMD EPYC).", "CCSD(T) in a triple-zeta basis, and MP2 in a quadruple-zeta one, in the DFT code (1 atoms): 2 s on 4 vCPUs (AMD EPYC).", "PBE0-D3(BJ) single points of the two unrelaxed fragments, in the DFT code (3 atoms): 9 s on 4 vCPUs (AMD EPYC)."]}